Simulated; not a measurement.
{"formula": "YAg6Sn6", "space_group": "Immm", "property": "relaxed structure and formation energy", "method": {"name": "r²SCAN", "program": "dft", "known_error": "On alloys and other crystals with few anions or none in our tests, it missed measured formation enthalpies by 0.05 eV per atom and volumes by 1.5% on average. Its competing phases and elements may have used any of our builds. Put on one zero, their energies agreed within 0.13 meV per atom in nine of ten, but about one magnetic run in fifty ended in another state."}, "notes": ["A learned potential took the relaxation's first steps, and DFT finished it. No distortion of lower symmetry was looked for, except any that an order of spins or orbitals brings, so the crystal may be unstable against one.", "The values with spin–orbit coupling rest on a further run, with no atom moved. All the others leave it out.", "The hull is built from a list of measured and predicted phases of these elements, in the same method. Most of those were relaxed by a learned potential and then loosely by DFT, which in a few left the potential's cell as it was.", "In our tests the cohesive energies of 22 transition metals missed by 0.4 eV per atom on average, and a compound carries its elements' errors in proportion.", "The states at the Fermi level are averaged over about 0.1 eV.", "A label such as Ag1 counts that element's sites, in the structure's order.", "The formation energy is relative to hcp Y (ferromagnetic in r²SCAN, unlike the real metal; the moments lower that metal by about 40 meV per Y atom), fcc Ag and grey Sn.", "Our list of phases has no other structure of this formula, so none was compared.", "r²SCAN puts grey tin, the reference for Sn, about 0.1 eV per atom too far below white tin, the metal (against the real difference in Mehl et al., arXiv:2010.07168). So a metal's formation energy can be about 0.1 eV too high for each Sn atom, as our fit to measured intermetallics also finds, with a wide scatter. That changes its energy above the hull only where elemental Sn is a competing phase."], "values": {"formation_energy_eV_per_atom": -0.05, "energy_above_hull_meV_per_atom": 104, "cohesive_energy_eV_per_atom": 3.2, "band_gap_eV": 0.0, "states_at_fermi_level_per_eV_per_atom": 0.3, "unenhanced_sommerfeld_coefficient_mJ_per_K2_per_mol_of_atoms": 0.7, "density_g_per_cm3": 8.39, "volume_Å3_per_atom": 22.06, "magnetic_order": "none", "formation_energy_with_spin_orbit_eV_per_atom": -0.048, "band_gap_with_spin_orbit_eV": 0.0, "states_at_fermi_level_with_spin_orbit_per_eV_per_atom": 0.3, "dimensions_of_bonding": 3, "is_polar": false, "nearest_neighbours_Å": {"Ag–Sn": 2.89, "Sn–Sn": 2.93, "Y–Sn": 3.28}, "neighbours": {"Y": "8 Sn (4 at 3.28 and 4 at 3.35 Å) and 12 Ag (8 at 3.78 and 4 at 3.88 Å)", "Ag1": "6 Sn (2 at 2.89, 2 at 2.95 and 2 at 3.06 Å) and 4 Ag at 2.95 Å", "Ag2": "6 Sn (2 at 2.89, 2 at 2.96 and 2 at 3.09 Å), 4 Ag (2 at 2.95 and 2 at 2.96 Å) and 2 Y at 3.78 Å", "Sn1": "1 Sn at 2.93 Å, 6 Ag (2 at 3.06 and 4 at 3.09 Å) and 1 Y at 3.28 Å", "Sn2": "6 Ag at 2.89 Å, 1 Y at 3.28 Å and 3 Sn (2 at 3.42 and 1 at 3.64 Å)", "Sn3": "6 Ag (2 at 2.95 and 4 at 2.96 Å), 3 Sn (1 at 3.14 and 2 at 3.42 Å) and 2 Y at 3.35 Å"}, "lowest_mixture_of_other_formulas": [{"formula": "Ag", "share_of_atoms": 0.385}, {"formula": "Sn", "share_of_atoms": 0.385}, {"formula": "YAgSn", "space_group": "P6_3mc", "share_of_atoms": 0.231, "formation_energy_eV_per_atom": -0.666, "structure_is_from": "the Materials Project"}], "energy_above_that_mixture_meV_per_atom": 104}, "structure": {"cell": {"a": 5.927, "b": 9.487, "c": 10.199}, "sites": [["Y", "2a", 0, 0, 0], ["Ag", "4h", 0, 0.2365, 0.5], ["Ag", "8k", 0.25, 0.25, 0.25], ["Sn", "4g", 0, 0.3456, 0], ["Sn", "4i", 0, 0, 0.3216], ["Sn", "4j", 0.5, 0, 0.154]], "relaxed_in": "r²SCAN", "before_relaxation": {"source": "a calculated one from the Alexandria database", "space_group": "Immm", "cell": {"a": 5.895, "b": 9.664, "c": 10.29}, "sites": [["Y", "2a", 0, 0, 0], ["Ag", "4h", 0, 0.2447, 0.5], ["Ag", "8k", 0.25, 0.25, 0.25], ["Sn", "4g", 0, 0.3453, 0], ["Sn", "4i", 0, 0, 0.3274], ["Sn", "4j", 0.5, 0, 0.1587]]}}, "notes_on_the_results": {"notes": ["No lower state came from starting with parallel spins."]}, "run_times": {"relaxation_and_ground_state": ["The learned potential PET-MAD, first guess at the structure, which DFT may not use (13 atoms): 13 s on 4 vCPUs (Intel Xeon).", "r²SCAN single point, 2 runs (13 atoms): 9 s (32 k-points, spin-polarised) and 16 s (144 k-points, light settings) on 4 vCPUs.", "r²SCAN single point, 3 runs (13 atoms): from 9 s to 12 s (both of those: 144 k-points, spin-polarised, light settings) on 16 vCPUs (Intel Xeon), summing to 30 s.", "r²SCAN relaxation (13 atoms, 144 k-points, 5 steps): 15 s on 16 vCPUs (Intel Xeon).", "r²SCAN single point with band energies (13 atoms, 192 k-points, bands at 136 k-points): 11 s on 16 vCPUs (AMD EPYC).", "r²SCAN single point with density of states (13 atoms, 75 k-points, 600-point k-mesh for the density of states): 12 s on 16 vCPUs (Intel Xeon).", "r²SCAN+SOC single point with density of states (13 atoms, 75 k-points, 600-point k-mesh for the density of states): 46 s on 16 vCPUs (Intel Xeon).", "Together these used 33 vCPU-minutes."]}}